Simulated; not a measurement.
{"formula": "Hg2SeS", "space_group": "P3m1", "property": "a calculation that gave no result", "of": {"calculation": "the Boltzmann equation for a metal", "settings": {"spin-orbit": true, "functional": "PBEsol"}}, "method": {"name": "An attempt at harmonic phonons and their coupling to the electrons by linear response in PBEsol, with spin–orbit coupling, and then at the Boltzmann equation", "program": "dft"}, "caution": "The crystal's structure or ground state is in some doubt; see the notes after the results.", "structure": {"cell": {"a": 4.251, "c": 6.971}, "sites": [["Hg", "1a", 0, 0, 0], ["Hg", "1b", "1/3", "2/3", 0.4777], ["Se", "1a", 0, 0, 0.6174], ["S", "1b", "1/3", "2/3", 0.1117]], "relaxed_in": "r²SCAN+rVV10", "starting_structure": "a calculated one from the Alexandria database"}, "ground_state": {"method": "r²SCAN+rVV10", "program": "dft", "energy_above_hull_meV_per_atom": 43, "magnetic_order": "none"}, "notes_on_the_results": {"notes": ["It was stopped before it finished.", "The remaining notes are on the crystal's structure and ground state.", "Another structure of this formula, one from the Materials Project in space group P-4m2, lies 5 meV per atom below the crystal.", "The ground state's bands, in r²SCAN+rVV10, touch or overlap only slightly, and that functional can close a real gap."]}, "run_times": {"this_calculation": ["PBEsol single point (4 atoms, 108 k-points): 5 s on 4 vCPUs (Intel Xeon).", "PBEsol relaxation (4 atoms, 450 k-points, 4 steps): 11 s on 4 vCPUs (Intel Xeon).", "PBEsol relaxation (4 atoms, 2,304 k-points, 3 steps): 5 s on 16 vCPUs (AMD EPYC).", "PBEsol+SOC DFPT electron–phonon coupling with its ground state, Boltzmann resistivity and Eliashberg equations, stopped early after an imaginary phonon (4 atoms, 486 k-points, 18-point q-mesh): 37 min on 60 vCPUs (Intel Xeon).", "PBEsol+SOC DFPT electron–phonon coupling with its ground state, Boltzmann resistivity and Eliashberg equations, out of memory (4 atoms, 288 k-points, 36-point q-mesh): 21 min on 60 vCPUs (Intel Xeon).", "Together these used 57 vCPU-hours."]}}